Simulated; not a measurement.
{"formula": "SrHfO3", "space_group": "Pm-3m", "property": "shifts of the vibrations at Γ with pressure", "method": {"name": "harmonic modes at Γ, from force constants by perturbation theory in r²SCAN, in cells with 2% less and more volume, with the shape and atoms relaxed", "program": "The DFT code, with our own scripts for the modes and their slopes", "known_error": "In our tests on 14 insulators without moments, half of 62 measured slopes, all under 10 cm⁻¹ per GPa, were met within 0.4, and nine in ten within 1.1."}, "notes": ["A Grüneisen parameter is −d ln ν/d ln V, and a slope is that times the frequency over the bulk modulus, both at zero pressure and 0 K.", "A line whose frequency is imaginary or zero is given no shift.", "In our tests, two codes' Grüneisen parameters differed by up to 0.15 for lines above 170 cm⁻¹, and mostly by up to 0.4 for those from 90 to 150, and none under 90 was compared. For a line near 90 cm⁻¹ that pressure softens fast, they were −5.9 and −4.4.", "Polar modes are taken at their transverse frequencies.", "A negative frequency is an imaginary one.", "The values leave out spin–orbit coupling.", "The remaining notes are on the crystal's structure and ground state.", "The gap in r²SCAN is typically 20 to 30% too narrow, by our tests."], "caution": "Some of these results are doubtful; see the notes after them.", "values": {"highest_mode_slope_cm-1_per_GPa": 7.8, "highest_mode_gruneisen_parameter": 2.3, "least_gruneisen_parameter_of_modes_from_50_cm-1": -2.8, "modes": [{"frequency_cm-1": -15, "symmetry": "T1u", "allowed_in": "infrared", "gruneisen_parameter": null, "slope_cm-1_per_GPa": null, "kinetic_energy_and_motion": "Sr 58%, O 37%"}, {"frequency_cm-1": 150, "symmetry": "T2u", "allowed_in": "neither Raman nor infrared", "gruneisen_parameter": -2.8, "slope_cm-1_per_GPa": -2.4, "kinetic_energy_and_motion": "O 100%"}, {"frequency_cm-1": 193, "symmetry": "T1u", "allowed_in": "infrared", "gruneisen_parameter": -0.03, "slope_cm-1_per_GPa": 0.0, "kinetic_energy_and_motion": "O 49%, Hf 36%"}, {"frequency_cm-1": 589, "symmetry": "T1u", "allowed_in": "infrared", "gruneisen_parameter": 2.3, "slope_cm-1_per_GPa": 7.8, "kinetic_energy_and_motion": "O 98%; stretches Hf–O"}], "bulk_modulus_GPa": 174}, "structure": {"cell": {"a": 4.118}, "sites": [["Sr", "1a", 0, 0, 0], ["Hf", "1b", 0.5, 0.5, 0.5], ["O", "3c", 0, 0.5, 0.5]], "relaxed_in": "r²SCAN", "starting_structure": "a calculated one from the Materials Project"}, "ground_state": {"method": "r²SCAN", "program": "dft", "energy_above_hull_meV_per_atom": 39, "magnetic_order": "none"}, "notes_on_the_results": {"notes": ["The lowest frequency is too near zero to tell whether the crystal would distort, since for such a vibration a real one under 50 cm⁻¹ can't be told from an imaginary one.", "Its harmonic spectrum, by frozen waves, has a mode of 170i cm⁻¹ at R, so the crystal may distort at 0 K, and all of this is for the undistorted structure.", "The remaining notes are on the crystal's structure and ground state.", "The crystal lies 39 meV per atom above another structure of this formula, one from the Materials Project in space group Pnma."]}, "run_times": {"this_property": ["r²SCAN relaxation in a fixed cell, 3 runs (5 atoms, 9×9×9 k-mesh, 1 step): 5 to 8 s each on 4 vCPUs (AMD EPYC), summing to 21 s.", "r²SCAN DFPT Γ-point phonons with their ground state, 3 runs (5 atoms, 128 k-points): 15 to 20 s each on 4 vCPUs (AMD EPYC), summing to 51 s.", "Together these used 4.8 vCPU-minutes."]}}